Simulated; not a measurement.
{"formula": "DyNiGa2", "space_group": "Cmcm", "property": "surface energy and work function", "of": {"face": "(0 1 0)", "termination": "Dy, with 2 Ga at 0.78 Å beneath it as cut"}, "method": {"name": "r²SCAN on a slab", "program": "our DFT code", "known_error": "In our r²SCAN tests, work functions were 0.2 eV too low on average and up to 0.7 (37 faces of 16 crystals), and five elements' mean surface energies within 21% of measurement; compounds' are untested."}, "notes": ["The slab has no spin, so any moment that Ni would take up at the face is left out.", "The surface stress is rough: in our test on one face of a metal, it went from 0.8 to 1.9 N/m with the mesh and the thickness.", "The cut breaks 29.8 Dy–Ga (3.26 Å), 7.4 Dy–Dy (3.59 Å), 7.4 Dy–Ni (2.84 Å) and 7.4 Ga–Ga (3.06 Å) bonds per nm², for the two new faces together.", "The slab is bare and stoichiometric. A learned potential (PET-OMat) chose its cut and starting positions, from which r²SCAN relaxed it. A reconstruction may have been missed, and no other thickness was tried.", "The remaining notes are on the crystal's structure and ground state.", "Dy is calculated as trivalent, with its 4f electrons held in the core, so their moment and levels are left out. Its PAW file is pslibrary's, regenerated with an added f projector that was set by agreement with VASP."], "structure": {"cell": {"a": 4.071, "b": 10.095, "c": 6.603}, "sites": [["Dy", "4c", 0, 0.0699, 0.25], ["Ni", "4c", 0, 0.7888, 0.25], ["Ga", "8f", 0, 0.3526, 0.0546]], "relaxed_in": "r²SCAN", "starting_structure": "a calculated one from the Materials Project", "slab": {"atoms": 24, "thickness_A": 15.1, "surface_cell": {"a": 4.07, "b": 6.6, "gamma": 90.0}}}, "values": {"surface_energy_J_per_m2": 1.31, "work_function_eV": 2.94, "tensile_surface_stress_averaged_over_directions_N_per_m": 0.5, "outer_atoms_move_out_from_slab_middle_A": {"Dy": -0.17}}, "ground_state": {"method": "r²SCAN", "program": "our DFT code", "energy_above_hull_meV_per_atom": 0, "magnetic_order_without_4f_moments": "none"}, "run_times": {"this_property": ["The learned potential PET-OMat, first guess at the structure, which DFT may not use (8 atoms): 8 s on 4 vCPUs (Intel Xeon).", "The learned potential PET-OMat, screening and relaxations of candidate slabs, 3 runs (at most 112 atoms): from 24 s (1 face) to 2.8 min (13 faces) on 16 vCPUs, summing to 3.7 min.", "Our DFT code, r²SCAN relaxation in a fixed cell, 3 runs (cell with vacuum, 5 steps): from 15 s (16 atoms, 81 k-points) to 99 s (24 atoms, 45 k-points) on 16 vCPUs, summing to 3.1 min.", "Our DFT code, r²SCAN single point, 6 runs: from 20 s (8 atoms, 1,960 k-points) to 2.4 min (24 atoms, 98 k-points, cell with vacuum) on 16 vCPUs, summing to 5.6 min.", "Together these used 3.3 vCPU-hours.", "These runs were for 3 cuts of its faces together."]}}